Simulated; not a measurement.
{"formula": "Ni2Fe3Cr(PO4)6", "space_group": "R3", "property": "band gap", "method": {"name": "HSE06, without phonons or spin–orbit coupling", "program": "dft", "known_error": "In our tests on 44 magnetic insulators of 3d metals, HSE06 missed the measured gap, mostly an edge of absorption, by 0.7 eV on average, and was usually too wide."}, "notes": ["HSE06 can hold up moments and open a false gap in a compound that is really a metal, as many with one d electron or a mixed valence are.", "Coordinates of k are in the reciprocal axes of the conventional cell.", "The remaining notes are on the crystal's structure and ground state.", "r²SCAN+U can choose the wrong magnetic order, or give one to a crystal that really has none."], "caution": "The crystal's structure or ground state is in some doubt; see the notes after the results.", "values": {"band_gap_eV": 1.01, "gap_type": "direct", "valence_top_at": "Γ", "conduction_bottom_at": "Γ", "least_direct_gap_eV": 1.01, "sizes_of_the_largest_moments_within_atomic_spheres_μB": {"Fe": 4.04, "Ni": 1.77, "Cr": 1.38}}, "structure": {"cell": {"a": 8.515, "c": 20.294}, "sites": [["Ni", "3a", 0, 0, -0.0005], ["Ni", "3a", 0, 0, 0.5003], ["Fe", "3a", 0, 0, 0.1427], ["Fe", "3a", 0, 0, 0.3557], ["Fe", "3a", 0, 0, 0.642], ["Cr", "3a", 0, 0, 0.8562], ["P", "9b", 0.0387, 0.369, 0.9149], ["P", "9b", 0.0401, 0.6684, 0.4153], ["O", "9b", -0.0068, 0.1964, 0.3109], ["O", "9b", 0.0095, 0.8186, 0.8111], ["O", "9b", 0.0103, 0.1721, 0.9211], ["O", "9b", 0.0232, 0.8371, 0.428], ["O", "9b", 0.1455, 0.4602, 0.8535], ["O", "9b", 0.1466, 0.6834, 0.3544], ["O", "9b", 0.1646, 0.4838, 0.2396], ["O", "9b", 0.1668, 0.685, 0.7402]], "relaxed_in": "r²SCAN+U (U = 2.4 eV on Ni, 2.5 eV on Fe and 1 eV on Cr)", "starting_structure": "a calculated one from the Materials Project"}, "ground_state": {"method": "r²SCAN+U", "program": "dft", "energy_above_hull_meV_per_atom": 42, "band_gap_eV": 0.34, "magnetic_order": "ferrimagnetic", "kind_of_order_is_decided_in_this_method": false}, "notes_on_the_results": {"notes": ["Both edges belong to the majority spin.", "The conduction bands are as low at the zone-boundary point k = (0.5, 0, 0.5), to within 0.01 eV.", "The remaining notes are on the crystal's structure and ground state.", "The magnetic order is undecided, since the lowest states are too close to rank with confidence.", "The gap depends on the order: in r²SCAN+U and on the same k-points, another state, with opposed spins and no net moment, has a gap that is 0.05 eV wider."]}, "run_times": {"this_property": ["HSE06 single point with band energies (36 atoms, 16 k-points, bands at 4 k-points, spin-polarised): 2.6 min on 16 vCPUs (AMD EPYC)."]}}